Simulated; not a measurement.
{"formula": "Rh3Se4", "space_group": "P-1", "property": "orbital make-up of the electronic states", "method": {"name": "r²SCAN, with Löwdin's projections of the states", "program": "our DFT code", "known_error": "In our tests on 61 crystals, our DFT code and VASP agreed within 0.05 eV on a centre and 1 point on a share nine times in ten, but another choice of orbitals often changes a share by 10 to 60% of itself, and typically moves a centre by 0.1 eV, or by 0.3 for an early metal's d and 0.7 for a metal's p."}, "notes": ["Our DFT code projects the states on free atoms' orbitals, made orthogonal by Löwdin's method, and our own script averages over energy, so counts and shares are approximate.", "A shell's centre is the mean energy of the middle 80% of its filled states, over all its element's atoms, and its marks are the means around their 10% and 90% points. Its count includes its share of the bonds, so a formally empty shell has one too.", "Energies are from the Fermi level, and states are counted down to −12 eV, or −17 for Se 4p. A shell may have gaps between its marks, so its centre is a mean and needn't be a level. Weight in a distant band can pull a mark far out, and the centre too.", "Densities of states are of both spins, and are converged to about 5%, except beside narrow peaks and in dips. Those at the Fermi level are averaged over about 0.1 eV, so beside a steep edge they take in its tail.", "The rest of the states lies in shells that aren't named, such as most elements' outer s, or in no orbital, as between the atoms. Most metals' empty p shells aren't projected on, so their neighbours' counts and shares take in part of that weight.", "These states are calculated without spin–orbit coupling, which would split Se 4p."], "structure": {"cell": {"a": 3.807, "b": 6.212, "c": 6.164, "alpha": 66.26, "beta": 87.76, "gamma": 76.64}, "sites": [["Rh", "1a", 0, 0, 0], ["Rh", "2i", 0.3633, 0.4449, 0.32], ["Se", "2i", 0.0762, 0.7775, 0.4443], ["Se", "2i", 0.3987, 0.2584, 0.028]], "relaxed_in": "r²SCAN", "starting_structure": "a calculated one from the Alexandria database"}, "values": {"filled_shells": {"Rh 4d": {"electrons_per_atom": 8.1, "centre_eV": -2.98, "lower_mark_eV": -5.6, "upper_mark_eV": -1.1}, "Se 4p": {"electrons_per_atom": 4.2, "centre_eV": -4.48, "lower_mark_eV": -6.5, "upper_mark_eV": -1.3}}, "states_at_the_fermi_level_per_eV_per_atom": 0.45, "mean_states_per_eV_per_atom_in_ranges_from_the_fermi_level": {"−1.5 to 0 eV": 0.58, "−0.3 to 0 eV": 0.41, "0 to 0.3 eV": 0.52, "0 to 1.5 eV": 0.57}, "shares_at_the_fermi_level_percent": {"Rh 4d": 58, "Se 4p": 33, "the rest": 9}, "states_at_the_fermi_level_per_eV_per_atom_of_its_element": {"Rh 4d": 0.61, "Se 4p": 0.26}}, "ground_state": {"method": "r²SCAN", "program": "our DFT code", "energy_above_hull_meV_per_atom": 47, "magnetic_order": "none"}, "notes_on_the_results": {"notes": ["Within 1.5 eV of the Fermi level the density of states, per eV and atom and averaged over about 0.1 eV, is highest (0.90) at −1.25 eV. Within 1.5 eV of the Fermi level it is lowest (0.36) at −0.35 eV.", "The remaining notes are on the crystal's structure and ground state.", "The crystal lies 47 meV per atom above another structure of this formula, one built by analogy with a form of Rh₃S₄, in space group C2/m."]}, "run_times": {"this_property": ["Our DFT code, r²SCAN single point with density of states (7 atoms, 490 k-points, 2,592-point k-mesh for the density of states): 55 s on 16 vCPUs (Intel Xeon)."]}}